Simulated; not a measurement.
{"formula": "PdCu4", "space_group": "P4_2/m", "property": "pair of antisites", "of": {"defect": "Cu and Pd on each other's sites", "charge": 0}, "method": {"name": "r²SCAN supercell, relaxed in a fixed cell", "program": "dft", "known_error": "It wasn't checked against measurement; in our tests larger cells changed it by up to 0.52 eV, and may change it by more where the two atoms aren't neighbours or leave their sites."}, "notes": ["Two nearby atoms of unlike elements, from among Cu and Pd, were exchanged in a supercell of 80 atoms that repeats every 10.9 Å, and all atoms were relaxed in the fixed cell.", "An element's sites are numbered in the order in which the structure lists them."], "values": {"energy_to_exchange_two_nearby_atoms_eV": -0.05}, "structure": {"cell": {"a": 5.828, "c": 7.194}, "sites": [["Pd", "4j", 0.2084, 0.3975, 0], ["Cu", "2a", 0, 0, 0], ["Cu", "2f", 0.5, 0.5, 0.25], ["Cu", "4j", 0.3953, 0.809, 0], ["Cu", "8k", 0.0966, 0.7029, 0.2507]], "relaxed_in": "r²SCAN", "starting_structure": "a calculated one from the Materials Project"}, "ground_state": {"method": "r²SCAN", "program": "dft", "energy_above_hull_meV_per_atom": 14, "magnetic_order": "none"}, "notes_on_the_results": {"notes": ["The cheapest pair is Cu3–Pd (2.60 Å), whose exchange takes −0.05 eV. Since that is below zero, the crystal is lower with some atoms exchanged than in this order.", "The mean distance to the atoms that were nearest to each site goes from 2.58 to 2.61 Å with Pd on Cu3's site (1 Pd and 11 Cu) and from 2.60 to 2.57 Å with Cu on Pd's site (2 Pd and 10 Cu).", "A learned potential (PET-OMat) gave DFT its first guesses, and found no other low minimum by pushing the atoms around this pair, leaving aside any in which it goes back. Also relaxed: Cu3–Pd (2.63 Å), 0.01 eV higher; Cu1–Pd (2.62 Å), 0.04 eV higher; Cu4–Pd (2.56 Å), 0.16 eV higher; Cu4–Pd (2.60 Å), 0.21 eV higher; Cu4–Pd (2.62 Å), 0.22 eV higher; Cu2–Pd (2.55 Å), 0.31 eV higher. Part of that comparison is only on the relaxation's coarser k-points."]}, "run_times": {"this_property": ["The learned potential PET-OMat, relaxations of a supercell with an antisite pair (80 atoms, 7 defect positions): 27 s on 16 vCPUs (AMD EPYC).", "r²SCAN relaxation in a fixed cell, 8 runs (80 atoms, 16 k-points): from 78 s to 3.3 min (both of those: 4 steps) on 16 vCPUs (Intel Xeon), summing to 18 min.", "r²SCAN single point, 17 runs (80 atoms): from 2.6 min (16 k-points, spin-polarised) to 9.7 min (144 k-points) on 16 vCPUs (Intel Xeon), summing to 86 min.", "r²SCAN single point, 2 runs (20 atoms): 17 s (64 k-points) and 44 s (576 k-points) on 4 vCPUs.", "Together these used 28 vCPU-hours.", "Its runs, timed or not, include those on the perfect crystal."]}}